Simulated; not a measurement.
{"formula": "NbCr2Ni9", "space_group": "P4/mmm", "property": "magnetic ground state among collinear orders", "method": {"name": "r²SCAN", "program": "dft", "known_error": "On metals of V to Ni other than oxides and halides in our tests, it told rightly whether a magnet has a net moment or is an antiferromagnet in 82 of 96, made strong magnets' net moments 14% too large on average, and gave moments to 13 of 22 that have no magnetic order. Its competing phases and elements may have used any of our builds. Put on one zero, their energies agreed within 0.13 meV per atom in nine of ten, but about one magnetic run in fifty ended in another state."}, "notes": ["The moments are spins alone, and a site's is that within a sphere whose radius is about 0.4 of its atom's shortest bond.", "A label such as Ni2 counts that element's sites, in the structure's order.", "The polarisation is averaged over about 0.1 eV.", "Moments that are too large can reverse the polarisation's sign, as they do in iron.", "r²SCAN puts the magnetic metals Cr, Fe and Co too low in energy beside many of their compounds, so one that has been made can seem unstable, most of all where that element is among its competing phases.", "In our tests r²SCAN made most magnetic metals' net moments too large, a few by over half. A weak moment can be several times too large, and even a large one may not be real."], "caution": "Some of these results are doubtful; see the notes after them.", "values": {"magnetic_order": "ferromagnetic", "kind_of_order_is_decided_in_this_method": true, "net_moment_μB_per_formula_unit": 5.47, "magnetisation_T": 0.47, "site_moments_μB": {"Cr": 2.75, "Ni2": -0.16, "Ni3": -0.12}, "spin_polarisation_at_fermi_level_percent": 89, "list_of_orders": [{"order": "parallel spins", "energy_meV_per_magnetic_atom": 0}, {"order": "spins opposed in none of the Cr–Cr pairs at 3.41 Å, none at 3.58 Å and all at 7.26 Å", "energy_meV_per_magnetic_atom": 13.2}, {"order": "spins opposed in all of the Cr–Cr pairs at 3.41 Å, all at 3.58 Å and all at 7.26 Å", "energy_meV_per_magnetic_atom": 48}, {"order": "spins opposed in all of the Cr–Cr pairs at 3.41 Å, all at 3.58 Å and none at 7.26 Å", "energy_meV_per_magnetic_atom": 52}]}, "structure": {"cell": {"a": 3.582, "c": 10.667}, "sites": [["Nb", "1a", 0, 0, 0], ["Cr", "2g", 0, 0, 0.3401], ["Ni", "1c", 0.5, 0.5, 0], ["Ni", "2e", 0, 0.5, 0.5], ["Ni", "2h", 0.5, 0.5, 0.3347], ["Ni", "4i", 0, 0.5, 0.1698]], "relaxed_in": "r²SCAN", "starting_structure": "a calculated one from the Alexandria database"}, "ground_state": {"method": "r²SCAN", "program": "dft", "energy_above_hull_meV_per_atom": 25}, "notes_on_the_results": {"notes": ["By their coarse meshes of k-points, the list's energies can be several meV off.", "This is the lowest state found from 14 collinear starts. The list's distances and energies, per Cr, are from rougher runs with fewer k-points, on the structure relaxed from parallel spins. With the full k-points, and relaxed only where that promised a gain, the best other state lies 8.9 meV per Cr higher. The list leaves out further states, from +77 up."]}}